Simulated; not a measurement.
{"formula": "Pb(OH)I", "space_group": "Pnma", "property": "point defect", "of": {"defect": "N on O's site"}, "method": {"name": "HSE06 supercell at one k-point, with the atoms held where r²SCAN left them after a search in PBEsol, and corrected for its size", "program": "VASP 6.6.1, with our DFT code for the band gap and the permittivities, and pydefect 0.10.1 for the correction", "known_error": "Only two deep acceptors' levels were checked, which were 0.06 and 0.13 eV deeper than measured; it binds localised holes less deeply than our study in r²SCAN, by up to 2 eV in the widest gaps."}, "notes": ["Charges from +3 to −3 were calculated, in a supercell of 64 atoms whose images lie 11.6 Å apart. There, at one mean-value k-point, away from Γ, VASP relaxed 24 defect structures with PBEsol, and then, with r²SCAN, the best at each charge that the defect held. A relaxation stops, often at its first step in the second functional, once it is predicted to gain under 4 meV more in the first or 8 meV in the second, and that gain is counted. One that runs out of steps may have up to 50 meV left. The size correction (after Kumagai and Oba) uses a static permittivity of 16 to 40 by axis.", "Only the nearest neighbours are listed, so longer bonds may be left out.", "In such a compound of Pb, HSE06's gap may be too wide as well as too narrow, and the levels' depths err with it.", "The remaining notes are on the crystal's structure and ground state.", "The gap in r²SCAN is typically 20 to 30% too narrow, by our tests.", "With spin–orbit coupling a gap in r²SCAN is usually too narrow, so it needn't be nearer the real one than the gap without."], "caution": "Some of these results are doubtful; see the notes after them.", "structure": {"cell": {"a": 7.913, "b": 4.233, "c": 10.558}, "sites": [["Pb", "4c", 0.1803, 0.25, 0.0794], ["O", "4c", 0.3858, 0.25, 0.4656], ["H", "4c", 0.3145, 0.25, 0.3911], ["I", "4c", 0.4483, 0.25, 0.819]], "relaxed_in": "r²SCAN", "starting_structure": "a calculated one from the Materials Project"}, "values": {"host_band_gap_eV": 3.68, "stable_charges": [2, 1, -1], "transition_levels": [{"charges": "+2/+1", "above_valence_band_eV": 0.66, "below_conduction_band_eV": 3.03}, {"charges": "+1/-1", "above_valence_band_eV": 0.93, "below_conduction_band_eV": 2.75}]}, "ground_state": {"method": "r²SCAN", "program": "our DFT code", "energy_above_hull_meV_per_atom": 0, "magnetic_order": "none"}, "notes_on_the_results": {"notes": ["VASP then ran HSE06 on five of the defect's structures and on the perfect cell, with the atoms held. Those are the states that were stable in r²SCAN or might become so, and the hybrid hasn't tested any other charge. The valence-band top is the perfect cell's highest level, moved by r²SCAN's step from its k-point to the true top, and the gap of 3.7 eV is HSE06's by our DFT code. These values leave out spin–orbit coupling, which narrows the ground state's gap by 0.61 eV.", "As the Fermi level rises through the gap, the defect's charge goes from +2 to +1, then −1. (+2/+1) lies 0.66 eV above the valence-band top and 3.03 eV below the conduction-band bottom. (+1/−1) lies 0.93 eV above the valence-band top and 2.75 eV below the conduction-band bottom. It takes more than one electron at once (negative U), and there the charge 0 lies 0.26 eV higher.", "Counting from the valence-band top, the study from r²SCAN's energies, in the same gap, has (+2/+1) at 0.69 eV; (+1/0) at 0.74 eV; (0/−1) at 0.89 eV. That study's energy at a charge of 0 isn't plain r²SCAN's, whose self-interaction tends to spread a carrier. The trapped hole's energy is taken from its orbital, as calculated in the same structure without that carrier.", "At a charge of −1, it has 1 H at 1.02 Å, where O had 1 H at 0.97 Å. At a charge of +1, it has 1 H at 1.03 Å, where O had 1 H at 0.97 Å, and lies 1.5 Å off the site, and one H atom has moved 2.1 Å off its site. At a charge of +2, with one unpaired electron and 56% of the atoms' spin on one N, it has 1 H at 1.04 Å, where O had 1 H at 0.97 Å, and lies 1.7 Å off the site, and one H atom has moved 2.3 Å off its site.", "At a charge of +2, HSE06 leaves a force of 1.0 eV/Å, net of any in the perfect cell, on an atom, so that state might gain up to some tenths of an eV by relaxing. With self-interaction taken out, the study in r²SCAN traps a hole 0.89 eV from the valence-band top, at a charge of 0. Methods can differ by half an eV or more on such a carrier, even on one structure."]}, "run_times": {"this_property": ["Our DFT code, r²SCAN single point, 2 runs (16 atoms): 11 s (36 k-points) and 21 s (120 k-points) on 4 vCPUs (AMD EPYC).", "Our DFT code, HSE06 single point with band energies (16 atoms, 20 k-points, bands at 7 k-points): 1.8 min on 16 vCPUs (AMD EPYC).", "Our DFT code, r²SCAN single point with band energies (16 atoms, 72 k-points, bands at 4 k-points): 24 s on 4 vCPUs (Intel Xeon).", "Our DFT code, r²SCAN DFPT Γ-point phonons, permittivity and Born charges with their ground state (16 atoms, 36 k-points, further k-points of its own for the field's response): 91 s on 16 vCPUs (Intel Xeon).", "Our DFT code, r²SCAN DFPT Γ-point phonons with their ground state (16 atoms, 120 k-points): 77 s on 16 vCPUs (Intel Xeon).", "pydefect, finite-size charge corrections, 44 runs: 2 to 5 s each on 4 vCPUs, summing to 1.9 min.", "Its runs, timed or not, include those on the perfect crystal, and the semilocal search for the defect's structures."]}}